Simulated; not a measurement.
{"formula": "Ca3Th2PuP6", "space_group": "C2/m", "property": "effective masses", "method": {"name": "r²SCAN+rVV10 without spin–orbit coupling or phonons, as the bare bands' conductivity masses, averaged over each edge's carriers at 300 K", "program": "The DFT code and BoltzTraP2 26.3.1", "known_error": "We have no test on magnets or on bands as narrow as its electrons', whose masses depend strongly on the functional, and whose real carriers often hop as small polarons."}, "notes": ["A carrier's mass is the harmonic mean over directions.", "The distance to the next band is the least at one k-point, among the states within 0.1 eV of the edge.", "The moments are held in their order, which a real crystal may have lost at 300 K. Another order, even of nearly the same energy, can halve or double a heavy mass.", "In reality an actinide's 5f bands are much changed by spin–orbit coupling and by correlation, which are left out, so the figures for any edge that is made of them are only a rough guide.", "The remaining notes are on the crystal's structure and ground state.", "A partly filled 5f shell has several states in r²SCAN, and a calculation can end in one that is up to 0.1 eV per atom above the lowest, with another gap and another ranking of the magnetic orders.", "With spin–orbit coupling a gap in r²SCAN+rVV10 is usually too narrow, so it needn't be nearer the real one than the gap without.", "r²SCAN+rVV10 can choose the wrong magnetic order, or give one to a crystal that really has none."], "caution": "Some of these results are doubtful; see the notes after them.", "values": {"electron_mass_mₑ": 5.5, "electron_masses_by_direction_mₑ": {"along a": 2.8, "along b": 6.4, "normal to the ab plane": 29}, "electron_density_of_states_mass_mₑ": 5.6, "effective_density_of_conduction_states_at_300_K_per_cm3": 3.3e+20, "distance_to_the_next_conduction_band_of_its_spin_eV": 0.04, "hole_mass_mₑ": 0.97, "hole_masses_by_direction_mₑ": {"at 6° from the normal to the bc plane": 0.61, "along b": 1.3, "at 6° from c": 1.4}, "hole_density_of_states_mass_mₑ": 0.95, "effective_density_of_valence_states_at_300_K_per_cm3": 2.3e+19, "distance_to_the_next_valence_band_of_its_spin_eV": 0.14}, "structure": {"cell": {"a": 7.193, "b": 12.429, "c": 7.102, "beta": 109.63}, "sites": [["Ca", "2a", 0, 0, 0], ["Ca", "4g", 0, 0.3326, 0], ["Th", "4h", 0, 0.1661, 0.5], ["Pu", "2d", 0, 0.5, 0.5], ["P", "4i", 0.252, 0, 0.7366], ["P", "8j", 0.2424, 0.337, 0.7369]], "relaxed_in": "r²SCAN+rVV10", "starting_structure": "a calculated one from the Alexandria database"}, "ground_state": {"method": "r²SCAN+rVV10", "program": "dft", "energy_above_hull_meV_per_atom": 12, "magnetic_order": "antiferromagnetic"}, "notes_on_the_results": {"notes": ["Spin–orbit coupling, which is left out, takes much of r²SCAN+rVV10's gap, so the real masses may be far from these, and even several times lighter.", "The gap of these bands, 0.35 eV, is well under HSE06's, 0.73, so their edges may be other states than the real ones, or have other shapes.", "The magnetic cell is twice as large as the crystal's primitive cell. That folds the bands, so the next band can be the same one, brought from another wavevector.", "The remaining notes are on the crystal's structure and ground state.", "The ground state's moments on plutonium are the spins alone, without the orbital moments that spin–orbit coupling brings. The real moments on plutonium, and their order, may be quite different, or they may vanish.", "In r²SCAN+rVV10, a gap as narrow as this crystal's is often half the real one, or less."]}, "run_times": {"this_property": ["r²SCAN+rVV10 single point with band energies, 7 runs (24 atoms, 80 k-points, spin-polarised): from 2.9 min (bands at 1 k-point) to 22 min (bands at 320 k-points) on 16 vCPUs (Intel Xeon), summing to 68 min.", "BoltzTraP2, band interpolation and Boltzmann transport (24 atoms, 18 bands, 504 irreducible k-points): 19 s on 4 vCPUs (AMD EPYC).", "Together these used 18 vCPU-hours."]}}